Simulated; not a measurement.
{"formula": "MgRuGa", "space_group": "Pmmm", "property": "orbital make-up of the electronic states", "method": {"name": "r²SCAN, with Löwdin's projections of the states", "program": "our DFT code", "known_error": "In our tests on 61 crystals, our DFT code and VASP agreed within 0.05 eV on a centre and 1 point on a share nine times in ten, but another choice of orbitals often changes a share by 10 to 60% of itself, and typically moves a centre by 0.1 eV, or by 0.3 for an early metal's d and 0.7 for a metal's p."}, "notes": ["Our DFT code projects the states on free atoms' orbitals, made orthogonal by Löwdin's method, and our own script averages over energy, so counts and shares are approximate.", "A shell's centre is the mean energy of the middle 80% of its filled states, over all its element's atoms, and its marks are the means around their 10% and 90% points. Its count includes its share of the bonds, so a formally empty shell has one too.", "Energies are from the Fermi level, and states are counted down to −12 eV, or −17 for Ga 4s and Ga 4p. A shell may have gaps between its marks, so its centre is a mean and needn't be a level. Weight in a distant band can pull a mark far out, and the centre too.", "Densities of states are of both spins, and are converged to about 5%, except beside narrow peaks and in dips. Those at the Fermi level are averaged over about 0.1 eV, so beside a steep edge they take in its tail.", "The rest of the states lies in shells that aren't named, such as most elements' outer s, or in no orbital, as between the atoms. Most metals' empty p shells aren't projected on, so their neighbours' counts and shares take in part of that weight.", "The remaining notes are on the crystal's structure and ground state.", "r²SCAN can give a metal moments that are too large, or that the real one lacks, and can choose the wrong order."], "caution": "The crystal's structure or ground state is in some doubt; see the notes after the results.", "structure": {"cell": {"a": 2.893, "b": 4.083, "c": 4.625}, "sites": [["Mg", "1a", 0, 0, 0], ["Ru", "1d", 0.5, 0, 0.5], ["Ga", "1g", 0, 0.5, 0.5]], "relaxed_in": "r²SCAN", "starting_structure": "a calculated one from the Alexandria database"}, "values": {"filled_shells": {"Ru 4d": {"electrons_per_atom": 7.7, "centre_eV": -2.15, "lower_mark_eV": -4.1, "upper_mark_eV": -0.8}, "Ga 4s": {"electrons_per_atom": 1.2, "centre_eV": -6.61, "lower_mark_eV": -8.5, "upper_mark_eV": -3.2}, "Ga 4p": {"electrons_per_atom": 2.3, "centre_eV": -3.08, "lower_mark_eV": -6.1, "upper_mark_eV": -1.1}}, "states_at_the_fermi_level_per_eV_per_atom": 0.35, "mean_states_per_eV_per_atom_in_ranges_from_the_fermi_level": {"−1.5 to 0 eV": 0.67, "−0.3 to 0 eV": 0.35, "0 to 0.3 eV": 0.43, "0 to 1.5 eV": 0.37}, "shares_at_the_fermi_level_percent": {"Ru 4d": 61, "Ga 4p": 17, "Ga 4s": 2, "the rest": 20}, "states_at_the_fermi_level_per_eV_per_atom_of_its_element": {"Ru 4d": 0.64, "Ga 4s": 0.021, "Ga 4p": 0.18}}, "ground_state": {"method": "r²SCAN", "program": "our DFT code", "energy_above_hull_meV_per_atom": 43, "magnetic_order": "antiferromagnetic", "kind_of_order_is_decided_in_this_method": false}, "notes_on_the_results": {"notes": ["Within 1.5 eV of the Fermi level the density of states, per eV and atom and averaged over about 0.1 eV, is highest (1.41) at the lower end of that range. Within 1.5 eV of the Fermi level it is lowest (0.30) at +1.15 eV.", "The remaining notes are on the crystal's structure and ground state.", "Another structure of this formula, one from OQMD in space group Cmcm, lies 14 meV per atom below the crystal.", "The magnetic order is undecided, since the lowest states are too close to rank with confidence.", "The ground state leaves out spin–orbit coupling, which is strong on Ru, and can change or remove the moments, and with them the order and any gap."]}, "run_times": {"this_property": ["Our DFT code, r²SCAN single point with density of states (6 atoms, 480 k-points, 2,576-point k-mesh for the density of states, spin-polarised): 16 s on 16 vCPUs (AMD EPYC)."]}}